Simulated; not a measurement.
{"series": "A radical breaks one of a surface atom's bonds (the etchant: F; the surface: Si(100)-(2×1), with one F on each dimer atom; the site: 1; the bond: to *Si (a back bond); the atom's end groups: F; the atom's bonds to the solid: 3; the atom that the radical attacks: the reacting one)", "what_changes": "the strain, in %", "about": "These values are gathered from the members' own records, and the series may have further members that aren't given here. A pair of members is compared in the methods that have both. The methods disagree on it if two put it in opposite orders, each by more than any stated margin, and it's otherwise too close to tell if one is within that margin. Signs are counted likewise. A percentage is null where the mean size is within the margin. Agreement between methods doesn't show that they're right.", "quantities": [{"quantity": "the reaction energy, in eV", "methods_and_checks": ["Plane-wave PAW DFT on slabs in the DFT code, with no zero-point terms. A learned potential proposed the structures, r²SCAN+rVV10 converged them, and any other method is a single point on those. For five abstractions of H from silanes and germane by H or Br atoms in the gas, whose measured activation energies are 0.03 to 0.22 eV, r²SCAN+rVV10 and HSE06-D3(BJ) gave no barrier, and CCSD(T) on r²SCAN+rVV10's paths was 67% too low, so all missed our mark. The highest step of one atom's removal didn't predict the measured activation energies of eight whole etches of Si and SiO₂, and missed our mark. Three of those, all by halogens or their atoms, had a stage for which no path to a stable product was found, and the other five were off by 0.8 eV on average (about 80%). RPBE has no dispersion term, so can put a state that dispersion binds, as it does a large adsorbed molecule, far too high. The methods' agreement is therefore also counted without it. A value “on a cluster” is a hybrid's on the slab, corrected to the named method on a cluster that is cut from it, and so isn't independent of that hybrid's."], "members": [{"member": "-2", "note": "Its own record lists a doubt. One of its states has partly filled levels, and so no true spin state. It's to the lowest product found. The path's own is -3.74 eV in r²SCAN+rVV10. r²SCAN+rVV10 chose that product, and in rev-vdW-DF2 and RPBE the record's other one is lower.", "r²SCAN+rVV10": -3.76, "CCSD(T) on a cluster": -3.5, "HSE06-D3(BJ)": -3.47, "rev-vdW-DF2": -3.92, "RPBE": -3.38, "ωB97M-V on a cluster": -3.57}, {"member": "0", "note": "Its own record lists a doubt. A search for the etchant's first reaction there has a record of its own.", "r²SCAN+rVV10": -3.74, "CCSD(T) on a cluster": -3.53, "HSE06-D3(BJ)": -3.48, "rev-vdW-DF2": -3.83, "RPBE": -3.32, "ωB97M-V on a cluster": -3.59}], "agreement": {"margin": 0.03, "all methods but CCSD(T) on a cluster and RPBE and ωB97M-V on a cluster": {"on_each_member's_sign": {"agree": 2, "disagree": 0}, "on_each_pair's_order": {"agree": 0, "disagree": 0, "too_close_to_tell": 1}}, "all methods": {"on_each_member's_sign": {"agree": 2, "disagree": 0}, "on_each_pair's_order": {"agree": 0, "disagree": 0, "too_close_to_tell": 1}}, "HSE06-D3(BJ) against r²SCAN+rVV10": {"on_each_member's_sign": {"agree": 2, "disagree": 0}, "on_each_pair's_order": {"agree": 0, "disagree": 0, "too_close_to_tell": 1}, "mean_difference": 0.275, "mean_absolute_difference_as_percent_of_the_mean_size": 7.3, "mean_absolute_difference_in_changes_between_members_as_percent_of_their_mean_size": null}, "rev-vdW-DF2 against r²SCAN+rVV10": {"on_each_member's_sign": {"agree": 2, "disagree": 0}, "on_each_pair's_order": {"agree": 0, "disagree": 0, "too_close_to_tell": 1}, "mean_difference": -0.125, "mean_absolute_difference_as_percent_of_the_mean_size": 3.3, "mean_absolute_difference_in_changes_between_members_as_percent_of_their_mean_size": null}, "CCSD(T) on a cluster against r²SCAN+rVV10": {"on_each_member's_sign": {"agree": 2, "disagree": 0}, "on_each_pair's_order": {"agree": 0, "disagree": 0, "too_close_to_tell": 1}, "mean_difference": 0.235, "mean_absolute_difference_as_percent_of_the_mean_size": 6.3, "mean_absolute_difference_in_changes_between_members_as_percent_of_their_mean_size": null}, "RPBE against r²SCAN+rVV10": {"on_each_member's_sign": {"agree": 2, "disagree": 0}, "on_each_pair's_order": {"agree": 0, "disagree": 0, "too_close_to_tell": 1}, "mean_difference": 0.4, "mean_absolute_difference_as_percent_of_the_mean_size": 10.7, "mean_absolute_difference_in_changes_between_members_as_percent_of_their_mean_size": null}, "ωB97M-V on a cluster against r²SCAN+rVV10": {"on_each_member's_sign": {"agree": 2, "disagree": 0}, "on_each_pair's_order": {"agree": 0, "disagree": 0, "too_close_to_tell": 1}, "mean_difference": 0.17, "mean_absolute_difference_as_percent_of_the_mean_size": 4.5, "mean_absolute_difference_in_changes_between_members_as_percent_of_their_mean_size": null}}}]}